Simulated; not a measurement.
{"formula": "In6ReO12", "space_group": "R-3", "property": "lattice thermal conductivity", "of": {"temperature_K": 300}, "method": {"name": "the phonons' Boltzmann equation with three-phonon, four-phonon and isotope scattering but none by spins, and wave-like tunnelling between branches, on forces from r²SCAN", "program": "The DFT code, phono3py 4.13 and FourPhonon 1.3, with our own scripts for the force constants", "known_error": "In our test of r²SCAN near 300 K on 7 crystals with such strongly damped phonons, it was typically a factor of 1.4 from the measured value, and mostly too low. None of those was a metal or a magnet, or held hydrogen."}, "notes": ["The crystal is taken as perfectly ordered, and any mixing of its elements on one kind of site, as in a solid solution, would usually lower the conductivity, and greatly if their masses differ widely.", "The conductivity is a mean over directions, for the perfect lattice as it is at 0 K, whether or not that survives to this temperature.", "The force constants were fitted to the forces in 38 randomly displaced supercells, with Born charges found by perturbation theory with PBEsol+U, on the crystal as relaxed in that, with a U of 2.5 eV on Re.", "The forces are those of the antiferromagnetic state that was calculated, at 0 K. Heat that the spins carry is left out, and so is their scattering of phonons. That scattering would lower the lattice's part, above all where the spins are disordered. In our test at 300 K, MnF₂, MnO and MnTe, and NiO and Fe₂O₃ with a U, came out at 0.7 to 1.4 times their measured conductivities, but Cr₂O₃ at 3.4 times.", "The strongest bonds set the cubic forces' share, which says little of a loosely held atom.", "The carriers' medians are weighted by the heat that each mode carries, and that of the free path needn't be the product of the other two. These medians follow whichever modes still carry the heat, so more scattering can raise them.", "Branches are counted from the lowest at each wavevector.", "The phonons' mesh has 375 wavevectors, and a listed mode's share of the heat is that of all its equivalent wavevectors together. The modes nearest Γ also stand for the longer waves that the mesh misses, so their shares, and those of the lowest frequencies, depend on the mesh.", "Tunnelling between branches is in the conductivity, and is left out of the shares of the heat and of the medians.", "An element's sites are numbered in the order in which the structure lists them.", "The heat capacity and the diffusivity too are the vibrations' alone.", "Wavevectors q are in the reciprocal axes of the conventional cell. After ≡ comes the shortest equivalent one.", "The values leave out spin–orbit coupling.", "The remaining notes are on the crystal's structure and ground state.", "The magnetic orders were compared without spin–orbit coupling, which is strong on Re, and can change which is lowest.", "r²SCAN can choose the wrong magnetic order, or give one to a crystal that really has none."], "caution": "Some of these results are doubtful; see the notes after them.", "structure": {"cell": {"a": 9.528, "c": 8.928}, "sites": [["In", "18f", 0.0329, 0.2482, 0.645], ["Re", "3a", 0, 0, 0], ["O", "18f", 0.0155, 0.177, 0.8838], ["O", "18f", 0.0198, 0.2185, 0.3943]], "relaxed_in": "r²SCAN", "starting_structure": "a calculated one from the Materials Project"}, "values": {"conductivity_W_per_m_K": 2.0, "conductivity_by_axis_W_per_m_K": {"a": 1.8, "b": 1.8, "c": 2.6}, "isotopically_pure_conductivity_W_per_m_K": 2.0, "conductivity_in_100_nm_grains_W_per_m_K": 1.8, "conductivity_by_axis_within_one_100_nm_grain_W_per_m_K": {"a": 1.6, "b": 1.6, "c": 2.2}, "frequency_below_which_heat_is_carried_in_100_nm_grains_cm-1": {"50%": 63, "90%": 347}, "percent_of_heat_by_the_lowest_three_branches_in_100_nm_grains": 60, "lattice_thermal_diffusivity_mm2_per_s": 0.76, "isochoric_heat_capacity_MJ_per_m3_K": 2.67, "heat_carriers": {"median_free_path_nm": 13, "median_speed_km_per_s": 2.7, "median_lifetime_ps": 4.1, "percent_of_heat_capacity_that_carries_half_the_heat": 0.46}, "frequency_below_which_heat_is_carried_cm-1": {"50%": 56, "90%": 310}, "percent_of_heat_by_frequency_cm-1": {"0 to 50": 46, "50 to 100": 27, "100 to 150": 9, "150 to 200": 4, "200 to 250": 2, "250 to 300": 2, "300 to 350": 2, "350 to 400": 2, "400 to 450": 1, "over 450": 5}, "percent_of_heat_by_branch": {"1": 15, "2": 27, "3": 25, "4": 2, "5": 2, "6": 2, "7 to 57": 28}, "modes_that_carry_the_most_heat": [{"branch": 3, "at": "q = (1/5, 0, 0)", "equivalent_wavevectors": 6, "frequency_cm-1": 45, "speed_km_per_s": 5.2, "lifetime_ps": 6.7, "percent_of_heat": 7.2}, {"branch": 2, "at": "q = (1/5, 0, 0)", "equivalent_wavevectors": 6, "frequency_cm-1": 26, "speed_km_per_s": 3.1, "lifetime_ps": 17, "percent_of_heat": 6.7}, {"branch": 3, "at": "q = (0, 0, 1/5)", "equivalent_wavevectors": 2, "frequency_cm-1": 44, "speed_km_per_s": 5.9, "lifetime_ps": 14, "percent_of_heat": 6.3}, {"branch": 3, "at": "q = (1/5, 0, 1/5)", "equivalent_wavevectors": 6, "frequency_cm-1": 62, "speed_km_per_s": 5.1, "lifetime_ps": 6.2, "percent_of_heat": 5.3}, {"branch": 3, "at": "q = (0, 1/5, 1/5)", "equivalent_wavevectors": 6, "frequency_cm-1": 65, "speed_km_per_s": 5.2, "lifetime_ps": 4.5, "percent_of_heat": 4.1}, {"branch": 1, "at": "q = (0, 0, 1/5)", "equivalent_wavevectors": 2, "frequency_cm-1": 24, "speed_km_per_s": 3.1, "lifetime_ps": 25, "percent_of_heat": 3.4}, {"branch": 2, "at": "q = (0, 0, 1/5)", "equivalent_wavevectors": 2, "frequency_cm-1": 24, "speed_km_per_s": 3.1, "lifetime_ps": 25, "percent_of_heat": 3.4}, {"branch": 2, "at": "q = (0, 1/5, 1/5)", "equivalent_wavevectors": 6, "frequency_cm-1": 31, "speed_km_per_s": 2.8, "lifetime_ps": 9.1, "percent_of_heat": 2.5}], "heat_capacity_weighted_anharmonic_linewidth_percent_of_frequency": 6.0, "cubic_forces_at_classical_thermal_displacements_percent_of_harmonic": 16, "four_phonon_percent_of_heat_carrying_phonons_scattering": 8, "tunnelling_percent_of_conductivity": 37}, "ground_state": {"method": "r²SCAN", "program": "dft", "energy_above_hull_meV_per_atom": 43, "magnetic_order": "antiferromagnetic"}, "notes_on_the_results": {"notes": ["The conductivity would be 6% higher without four-phonon scattering, and unchanged in the relaxation-time approximation.", "Our own correction for the longest sound waves, which phono3py's mesh samples poorly, gives 11% of the conductivity.", "The grains' walls are taken to scatter every phonon. The conductivity in grains includes 0.74 W/(m K) of tunnelling, which was calculated again with the walls' scattering added to the modes' widths. The values by axis within one grain include tunnelling.", "Tunnelling isn't calculated again for the mean values without four-phonon scattering and with one isotope of each element, but is held at 0.74 W/(m K).", "By the fitted force constants, the lowest optical mode at Γ is 94 cm⁻¹, with 89% of its kinetic energy on In and 11% on O; and the lowest mode of the waves that double the cell, at q = (0, 1/2, 1) ≡ (1/2, 1/2, 0), is 40 cm⁻¹, moving the atoms mostly perpendicular to c, with 77% of its kinetic energy on In and 23% on O (15% on O1). A mode can be low because its atoms are heavy, so these shares needn't show which atom is held most loosely. But a separate calculation by frozen waves gave 28 cm⁻¹ for the lowest mode of the waves that double the cell. So at least one of the two calculations is off there, and the conductivity may be too.", "At 300 K its phonons are strongly damped. Heat then also shifts their frequencies, which is left out, and can change the value by a third or more.", "A separate calculation of its harmonic spectrum, by frozen waves, found no imaginary mode at its own wavevectors.", "The remaining notes are on the crystal's structure and ground state.", "Without a U, the gap in r²SCAN of a compound with moments on an open d shell can be several times too narrow."]}, "run_times": {"this_property": ["Drawing of randomly displaced supercells: 2 s on 4 vCPUs (AMD EPYC).", "r²SCAN single point, 42 runs (spin-polarised): from 1.9 min (114 atoms, 12 k-points) to 14 min (190 atoms, 3×3×3 k-mesh) on 16 vCPUs (AMD EPYC), summing to 3.3 h.", "PBEsol+U single point, 2 runs (38 atoms, 3×3×3 k-mesh, spin-polarised): 14 to 19 s each on 4 vCPUs (AMD EPYC).", "PBEsol+U single point, 2 runs (38 atoms, spin-polarised): 14 s (80 k-points) and 19 s (128 k-points) on 16 vCPUs (AMD EPYC).", "PBEsol+U search for the lowest filling of the orbitals (38 atoms, 9 k-points, spin-polarised, light settings): 2.2 min on 4 vCPUs (AMD EPYC).", "PBEsol+U relaxation (38 atoms, 50 k-points, spin-polarised, 4 steps): 20 s on 16 vCPUs (AMD EPYC).", "PBEsol+U single point with band energies, 2 runs (38 atoms, 80 k-points, spin-polarised): 16 s (bands at 3 k-points) and 61 s (bands at 70 k-points) on 16 vCPUs (AMD EPYC).", "PBEsol+U DFPT permittivity and Born charges with their ground state (38 atoms, 80 k-points, 324-point k-mesh for the density and further k-points of its own for the field's response, spin-polarised): 5.6 min on 32 vCPUs (Intel Xeon).", "phono3py and FourPhonon, phonon Boltzmann transport with three-phonon scattering and randomly sampled four-phonon processes, after a fit of force constants to given forces (19 atoms, 375 three-phonon q-points): 3.0 min on 16 vCPUs (AMD EPYC).", "Together these used 57 vCPU-hours."]}}